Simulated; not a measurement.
{"formula": "YSe3", "space_group": "C2", "property": "orbital make-up of the electronic states", "method": {"name": "r²SCAN+rVV10, with Löwdin's projections of the states", "program": "our DFT code", "known_error": "In our tests on 61 crystals, our DFT code and VASP agreed within 0.05 eV on a centre and 1 point on a share nine times in ten, but another choice of orbitals often changes a share by 10 to 60% of itself, and typically moves a centre by 0.1 eV, or by 0.3 for an early metal's d and 0.7 for a metal's p."}, "notes": ["Our DFT code projects the states on free atoms' orbitals, made orthogonal by Löwdin's method, and our own script averages over energy, so counts and shares are approximate.", "A shell's centre is the mean energy of the middle 80% of its filled states, over all its element's atoms, and its marks are the means around their 10% and 90% points. Its count includes its share of the bonds, so a formally empty shell has one too.", "Energies are from the valence-band top, and states are counted down to −17 eV. A shell may have gaps between its marks, so its centre is a mean and needn't be a level. Weight in a distant band can pull a mark far out, and the centre too.", "The shares of the highest filled and the lowest empty state are means over any states that are degenerate with them. Those within 0.3 eV can differ, since a flatter band nearby can outweigh that state.", "The rest of the states lies in shells that aren't named, such as most elements' outer s, or in no orbital, as between the atoms. Most metals' empty p shells aren't projected on, so their neighbours' counts and shares take in part of that weight.", "The d shell of Y is wide enough to take in part of the neighbours' states, so its weight in the filled states can be too high.", "These states are calculated without spin–orbit coupling, which would split Se 4p."], "caution": "The crystal's structure or ground state is in some doubt; see the notes after the results.", "structure": {"cell": {"a": 18.651, "b": 5.58, "c": 4.197, "beta": 91.63}, "sites": [["Y", "4c", 0.1814, 0, 0.2819], ["Se", "4c", 0.061, 0.7503, 0.6204], ["Se", "4c", 0.0818, 0.1471, 0.7702], ["Se", "4c", 0.213, 0.5016, 0.2161]], "relaxed_in": "r²SCAN+rVV10", "starting_structure": "a calculated one from the Alexandria database"}, "values": {"filled_shells": {"Y 4d": {"electrons_per_atom": 1.8, "centre_eV": null, "lower_mark_eV": null, "upper_mark_eV": -0.7}, "Se 4p": {"electrons_per_atom": 4.4, "centre_eV": -2.47, "lower_mark_eV": -5.1, "upper_mark_eV": -0.6}}, "shares_within_0.3_eV_of_the_valence_band_top_percent": {"Se 4p": 86, "Y 4d": 11, "the rest": 2}, "shares_within_0.3_eV_of_the_conduction_band_bottom_percent": {"Se 4p": 60, "Y 4d": 31, "the rest": 8}, "shares_of_the_highest_filled_state_percent": {"Se 4p": 88, "Y 4d": 10, "the rest": 2}, "shares_of_the_lowest_empty_state_percent": {"Se 4p": 57, "Y 4d": 35, "the rest": 8}}, "ground_state": {"method": "r²SCAN+rVV10", "program": "our DFT code", "energy_above_hull_meV_per_atom": 67, "magnetic_order": "none"}, "notes_on_the_results": {"notes": ["Part of Y 4d lies far down, among the s bands, which pull its lower mark down to −11.2 eV, and can pull its centre too, which comes out at −3.03 eV, so neither is given as a value.", "The remaining notes are on the crystal's structure and ground state.", "Another structure of this formula, one built by analogy with a form of YTe₃, in space group Cmcm, lies 50 meV per atom below the crystal.", "At its size, the gap in r²SCAN+rVV10 is typically 20 to 40% too narrow, by our tests, and can be under half the real one."]}, "run_times": {"this_property": ["Our DFT code, r²SCAN+rVV10 single point with density of states (8 atoms, 252 k-points, 1,573-point k-mesh for the density of states): 53 s on 16 vCPUs (AMD EPYC)."]}}